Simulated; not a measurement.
{"formula": "SrGaAlS4", "space_group": "P4/nbm", "property": "large polarons", "method": {"name": "r²SCAN, by Fröhlich's model and Feynman's solution of it, from the band masses, the Born charges and the vibrations at Γ", "program": "dft", "known_error": "In our tests on six simple semiconductors and halides, the electrons' coupling lay within 20% of the value that follows from measurements in five (listed by Devreese, arXiv:cond-mat/0004497) and was half of it in CuCl (whose measured phonon we took from memory), and holes, edges of d or f bands and compounds of Pb, Bi or Po weren't tested."}, "notes": ["Masses are in electron masses, at the polar phonons' energy from each band edge, and α is the Fröhlich coupling. The model leaves out short-range forces, which can trap a carrier whatever its α.", "Here k is in the reciprocal vectors of the cell that is given.", "The remaining notes are on the crystal's structure and ground state.", "The gap in r²SCAN is typically 20 to 30% too narrow, by our tests."], "values": {"electron_frohlich_coupling": 1.39, "electron_polaron_binding_meV": 48, "electron_polaron_mass_m_e": 0.52, "hole_frohlich_coupling": null, "hole_polaron_binding_meV": null, "hole_polaron_mass_m_e": null, "mean_longitudinal_polar_phonon_meV": 34}, "structure": {"origin_choice": 2, "cell": {"a": 7.487, "c": 5.948}, "sites": [["Sr", "2a", 0.25, 0.25, 0], ["Ga", "2d", 0.75, 0.25, 0.5], ["Al", "2c", 0.75, 0.25, 0], ["S", "8m", 0.0873, 0.9127, 0.2445]], "relaxed_in": "r²SCAN", "starting_structure": "a calculated one, made by putting other elements into a structure from the Materials Project or the Crystallography Open Database and relaxing it with the learned potential PET-OMat"}, "ground_state": {"method": "r²SCAN", "program": "dft", "energy_above_hull_meV_per_atom": 21, "magnetic_order": "none"}, "notes_on_the_results": {"notes": ["ε∞ is 4.52 and ε₀ is 8.47, and 1/ε∞ − 1/ε₀, as a mean over directions, is 0.103. The longitudinal polar modes that screen most lie between 14 and 61 meV. One mean stands for them only roughly.", "Electrons, at Z: the conductivity mass is 0.40, and α uses ⟨√m⟩² = 0.41. Summed over the polar modes, α is 1.39, and with a mean phonon of 34 meV the length √(ħ/2mω) is 16.5 Å. The polaron is bound by 47.7 meV, and its mass is 0.52.", "Holes, at a point near k = (0.25, 0.25, 0): the conductivity mass is 0.93, and α uses ⟨√m⟩² = 1.1. Summed over the polar modes, α is 2.27, and with a mean phonon of 34 meV the length √(ħ/2mω) is 10.0 Å. The polaron is bound by 79.5 meV, and its mass is 1.7. With the band's anisotropy, the coupling is taken to add to the polaron's mass as α = 2.89 would in a round band. By direction and band, the masses run from about 0.43 to 3.1 or more, so one mass stands for them only roughly. None of these numbers for the holes counts as a value, since in r²SCAN another valley at M, or a flat stretch of the band, lies within 0.05 eV of their edge, and the model leaves that out."]}, "run_times": {"this_property": ["r²SCAN DFPT Γ-point phonons, permittivity and Born charges with their ground state (14 atoms, 36 k-points, further k-points of its own for the field's response): 23 s on 16 vCPUs (AMD EPYC).", "r²SCAN single point with band energies, 2 runs (14 atoms, 36 k-points): 14 s (bands at 91 k-points) and 22 s (bands at 49 k-points) on 16 vCPUs (Intel Xeon).", "r²SCAN single point with band energies, 2 runs (14 atoms, 36 k-points, bands at 6 k-points): 13 s each on 4 vCPUs (Intel Xeon).", "Together these used 17 vCPU-minutes."]}}